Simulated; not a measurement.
{"series": "the O 1s line of O that is bonded to two Hf and two W at an interface, from that of the monoclinic HfO₂(010) there, by the stack", "what_changes": "the stack, and the atom's own place and strain", "about": "These values are gathered from the members' own records, and the series may have further members that aren't given here. A pair of members is compared in the methods that have both. The methods disagree on it if two put it in opposite orders, each by more than any stated margin, and it's otherwise too close to tell if one is within that margin. Signs are counted likewise. A percentage is null where the mean size is within the margin. Agreement between methods doesn't show that they're right.", "quantities": [{"quantity": "its shift, in eV", "methods_and_checks": ["XPS binding energies by ΔSCF in VASP 6.6.1, with plane waves to 420 eV and PAW potentials, in the meta-GGA r²SCAN, the meta-GGA LAK and the GGA PBEsol, each self-consistent. A binding energy is the total energy with one core electron taken from one atom, less the ground state's, with the atoms held. The valence electrons relax about the hole. The hole is spherical and has no spin, and the other core electrons are frozen, so there are no multiplets, spin–orbit splittings, satellites or widths. The structures were relaxed beforehand in our DFT code's r²SCAN. The runs have the one k-point (¼, ¼, 0), 0.2 eV of Gaussian smearing and no spin. The electron goes to the Fermi level, so the cell stays neutral. The hole's periodic images are removed by this study's own model of a Gaussian charge between grounded plates, with the oxide's calculated optical permittivity. The metal's electrons screen the hole, partly on its own atom, whose gain is counted in the bands within about 1 eV of the Fermi level. Holes are made only in the metal and within about 5.5 Å of it, since in so small a cell a further one and its images can pull the oxide's conduction band down to the Fermi level. Each binding energy is calculated as a difference from the same line in a gas, and put on an absolute scale by the measured O 1s at 539.9 eV in H₂O (as given in Huang, J. Chem. Theory Comput., 20, 7990, 2024). A shift uses no measured value. Against measurements, this study's HSE06 values (r²SCAN's at metals) were off on average by 0.32 eV (28.4%) in 55 shifts of atoms at interfaces or defects (with the right sign in 50 of the 51 of 0.3 eV or more), 0.33 eV (12.1%) in 16 shifts between layers (with the right sign in 16 of the 16 of 0.3 eV or more) and 0.42 eV (42% of a typical shift of 1 eV) in 38 lines counted from another element's or from a metal's Fermi level. Our marks are 25% with nine right signs in ten for each of the first two groups, and 0.5 eV for the third. By those, the first misses. Without GeO₂'s values, whose miss led us to change Ge's PAW file, the first group was 0.29 eV (26.6%) off, and the first misses. 49 more measured values have no calculated one. A measured peak's assignment to a bonding is itself often inferred, and some were measured on another shell, as Ga's and Ge's 3d. Of the shifts in the first two groups, O's 12 were 0.50 eV (32.1%) off. As a test of the frozen core, HSE06's shifts between gas molecules were set against all-electron ΔSCF in PySCF: O 1s was, on average over 15 shifts, 0.02 eV (1%) off. Each value is one atom's, in one small model, and atoms of one bonding differ by a few tenths of an eV in a glass. The core is frozen but for the hole."], "members": [{"member": "O239 in a stack of monoclinic HfO₂(010) between W(110) electrodes, 1.7 Å into the monoclinic HfO₂(010) from the electrode's outer plane at interface 2", "note": "At a gate the oxide's mean line has the screening of up to three holes, which the metal screens unevenly, so it's uncertain by a few tenths of an eV.", "r²SCAN": -0.34, "LAK": -0.39, "PBEsol": -0.23}, {"member": "O83 in a stack of monoclinic HfO₂(010) between W(110) electrodes with 5.6 more O per nm², 1.8 Å into the monoclinic HfO₂(010) from the electrode's outer plane at interface 1", "note": "At a gate the oxide's mean line has the screening of up to three holes, which the metal screens unevenly, so it's uncertain by a few tenths of an eV.", "r²SCAN": -0.1, "LAK": -0.17, "PBEsol": 0.03}, {"member": "O83 in a stack of monoclinic HfO₂(010) between W(110) electrodes, 1.7 Å into the monoclinic HfO₂(010) from the electrode's outer plane at interface 1", "note": "At a gate the oxide's mean line has the screening of up to three holes, which the metal screens unevenly, so it's uncertain by a few tenths of an eV.", "r²SCAN": 0.33, "LAK": 0.28, "PBEsol": 0.4}], "agreement": {"margin": 0.1, "all methods": {"on_each_member's_sign": {"agree": 2, "disagree": 0, "too_close_to_tell": 1}, "on_each_pair's_order": {"agree": 3, "disagree": 0}}, "LAK against r²SCAN": {"on_each_member's_sign": {"agree": 2, "disagree": 0, "too_close_to_tell": 1}, "on_each_pair's_order": {"agree": 3, "disagree": 0}, "mean_difference": -0.0567, "mean_absolute_difference_as_percent_of_the_mean_size": 22.1, "mean_absolute_difference_in_changes_between_members_as_percent_of_their_mean_size": 3.0}, "PBEsol against r²SCAN": {"on_each_member's_sign": {"agree": 2, "disagree": 0, "too_close_to_tell": 1}, "on_each_pair's_order": {"agree": 3, "disagree": 0}, "mean_difference": 0.103, "mean_absolute_difference_as_percent_of_the_mean_size": 40.3, "mean_absolute_difference_in_changes_between_members_as_percent_of_their_mean_size": 9.0}}}]}